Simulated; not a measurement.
{"formula": "SrZrCu4Al2", "space_group": "P-6m2", "property": "plasma frequency and Fermi velocity", "method": {"name": "r²SCAN", "program": "The DFT code and BoltzTraP2 26.3.1", "known_error": "In our tests on 28 metals, its plasma frequencies missed the measured ones by 13% in the median and were mostly too high, most of all in the magnets Fe and FeSn, at 1.7 and 2.6 times the measured."}, "notes": ["BoltzTraP2 interpolated the bands from 135 irreducible k-points. The sums over the Fermi surface are at 300 K, without spin–orbit coupling. The plasma frequency is Drude's, unscreened. All electrons are taken to have one mean free path λ, which isn't calculated. Correlations that make electrons heavier are left out.", "These are the figures of the magnetic order that is given, and can change much with that order.", "The remaining notes are on the crystal's structure and ground state.", "r²SCAN can give a metal moments that are too large, or that the real one lacks, and can choose the wrong order."], "caution": "The crystal's structure or ground state is in some doubt; see the notes after the results.", "structure": {"cell": {"a": 4.274, "c": 9.028}, "sites": [["Sr", "1a", 0, 0, 0], ["Zr", "1d", "1/3", "2/3", 0.5], ["Cu", "2g", 0, 0, 0.348], ["Cu", "2h", "1/3", "2/3", 0.2159], ["Al", "2i", "2/3", "1/3", 0.3055]], "relaxed_in": "r²SCAN", "starting_structure": "a calculated one from the Open Quantum Materials Database"}, "values": {"plasma_frequency_eV": 3.56, "rms_fermi_velocity_1e5_m_per_s": 4.83, "resistivity_times_mean_free_path_1e-16_ohm_m2": 20.7, "lowest_plasma_frequency_eV": 1.81, "highest_plasma_frequency_eV": 4.16, "resistivity_times_mean_free_path_along_best_axis_1e-16_ohm_m2": 15.6, "resistivity_times_mean_free_path_along_worst_axis_1e-16_ohm_m2": 61.7, "spin_polarisation_of_current_percent": -7}, "ground_state": {"method": "r²SCAN", "program": "dft", "energy_above_hull_meV_per_atom": 79, "magnetic_order": "ferromagnetic", "kind_of_order_is_decided_in_this_method": false}, "notes_on_the_results": {"notes": ["The plasma frequency is 4.16 eV in the ab plane and 1.81 along c, with a root mean square of 3.56.", "The resistivity times λ is 15.6 × 10⁻¹⁶ Ω m² in the ab plane and 61.7 along c, with a harmonic mean of 20.7.", "The mean plasma frequency is 2.43 eV for the majority spin and 2.60 eV for the minority spin, which add in squares. In these sums the two spins have 0.19 and 0.18 states per eV and atom, with root-mean-square velocities of 4.56 and 5.11 × 10⁵ m/s. With one relaxation time, the current's spin polarisation is 7%, in favour of the minority spin.", "The remaining notes are on the crystal's structure and ground state.", "The magnetic order is undecided, since no order with opposed spins was tried."]}, "run_times": {"this_property": ["r²SCAN single point with band energies, 3 runs (8 atoms, 864 k-points, spin-polarised): from 22 s (bands at 135 k-points) to 29 s (bands at 320 k-points) on 16 vCPUs (AMD EPYC), summing to 76 s.", "BoltzTraP2, band interpolation and Boltzmann transport, 2 runs (8 atoms, 12 bands): 7 s (48 irreducible k-points) and 9 s (135 irreducible k-points) on 4 vCPUs (Intel Xeon).", "Together these used 21 vCPU-minutes."]}}